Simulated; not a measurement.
{"formula": "Ag3NpCl7", "space_group": "Cm", "property": "band gap", "method": {"name": "HSE06, without phonons or spin–orbit coupling", "program": "dft", "known_error": "We have no test on such magnets, and in our tests on four magnetic dioxides of actinides HSE06 missed the measured gap by 0.3 eV on average."}, "notes": ["The least direct gap is taken within one spin.", "Spin–orbit coupling, which is left out, splits a partly filled f shell, and may change this gap markedly.", "Coordinates of k are in the reciprocal axes of the conventional cell.", "The remaining notes are on the crystal's structure and ground state.", "A partly filled 5f shell has several states in r²SCAN, and a calculation can end in one that is up to 0.1 eV per atom above the lowest, with another gap and another ranking of the magnetic orders.", "The ground state's moments on neptunium are the spins alone, without the orbital moments that spin–orbit coupling brings. The real moments on neptunium, and their order, may be quite different, or they may vanish.", "r²SCAN puts the filled 5f levels of neptunium too high and the empty ones too low, so the real gap may be much wider than r²SCAN's, as it was by 1.5 to 2 eV in our tests of three dioxides.", "r²SCAN+rVV10 can choose the wrong magnetic order, or give one to a crystal that really has none."], "caution": "The crystal's structure or ground state is in some doubt; see the notes after the results.", "structure": {"cell": {"a": 12.637, "b": 7.395, "c": 9.117, "beta": 135.59}, "sites": [["Ag", "2a", 0, 0, 0], ["Ag", "4b", 0.0474, 0.2959, 0.6432], ["Np", "2a", 0.5517, 0, 0.1485], ["Cl", "2a", 0.4461, 0, 0.7759], ["Cl", "2a", 0.6308, 0, 0.5127], ["Cl", "2a", 1.0082, 0, 0.733], ["Cl", "4b", 0.2404, 0.2438, 0.2689], ["Cl", "4b", 0.356, 0.2542, 1.0178]], "relaxed_in": "r²SCAN+rVV10", "starting_structure": "a calculated one from the Alexandria database"}, "values": {"band_gap_eV": 2.23, "gap_type": "indirect", "valence_top_at": "zone-boundary point k = (0, 0, 0.5)", "conduction_bottom_at": "zone-boundary point k = (1, 0, −0.5)", "least_direct_gap_eV": 2.27, "least_direct_gap_at": "zone-boundary point k = (0, 0, 0.5)", "band_gap_with_spin_orbit_eV": null}, "ground_state": {"method": "r²SCAN+rVV10", "program": "dft", "energy_above_hull_meV_per_atom": 62, "band_gap_eV": 1.06, "band_gap_with_spin_orbit_eV": 1.09, "magnetic_order": "ferromagnetic", "kind_of_order_is_decided_in_this_method": false}, "notes_on_the_results": {"notes": ["Both edges belong to the majority spin.", "HSE06 was started in more than one way, since it can stay in whichever state of an open shell it begins with.", "The run that is given began from a filling of the orbitals that a search in PBEsol+U had found, with a U on the d or f orbitals in its semilocal first stage alone.", "It ends 13 meV per atom below the state that HSE06 reaches from r²SCAN+rVV10's moments alone, on the same structure.", "HSE06 with spin–orbit coupling isn't set up here for magnets. The change that the coupling makes in r²SCAN+rVV10 would leave a gap of 2.26 eV, but what it does to this partly filled shell there needn't hold in HSE06.", "The remaining notes are on the crystal's structure and ground state.", "The crystal's relaxation moved far from the starting structure.", "The magnetic order is undecided, since the lowest states are too close to rank with confidence.", "The gap depends on the order: in r²SCAN+rVV10 and on the same k-points, another state, with opposed spins and no net moment, has a gap that is 0.07 eV wider.", "Spin–orbit coupling's changes are from two runs, with it and without it. The run without it is a repeat with damped mixing, since a first one ended in another state. The run without it has the ground state's energy to within 3 meV per atom, and no repeat with it ended clearly lower, though a few starts can't rule out a lower state."]}, "run_times": {"this_property": ["HSE06 single point with band energies, 2 runs (11 atoms, 3×3×3 k-mesh, bands at 6 k-points, spin-polarised): 4.8 to 7.4 min each on 16 vCPUs (Intel Xeon).", "PBEsol+U single point, 3 runs (11 atoms, 2×2×2 k-mesh, spin-polarised): 16 to 90 s each on 4 vCPUs (Intel Xeon), summing to 2.4 min.", "PBEsol+U search for the lowest filling of the orbitals (11 atoms, 2×2×2 k-mesh, spin-polarised, light settings): 4.7 min on 4 vCPUs (Intel Xeon).", "Together these used 3.7 vCPU-hours."]}}